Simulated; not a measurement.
{"formula": "ScZnIn2", "space_group": "P4/mmm", "property": "core-level shift in X-ray photoemission", "of": {"line": "Sc 2p", "reference": "scandium, in space group 194"}, "method": {"name": "r²SCAN without spin–orbit coupling, with a core electron lifted to the Fermi level on one atom in a supercell of 32 atoms, and the valence electrons relaxed (ΔSCF). Our own script subtracts the reference crystal's result", "program": "VASP 6.6.1", "known_error": "In our tests on 43 lines of metals it missed the measured shifts by 0.3 eV on average, and Pd's and Pt's in intermetallics were about 0.6 too high."}, "notes": ["A positive shift is a higher binding energy than the reference's. The initial-state part is from the level's depth in the ground state, and the screening part is positive where the hole is screened less well than in the reference. Satellites, vibrations and surfaces are left out.", "The level's depth is from the crystal's own cell, and the screening part from two runs of the supercell with the same settings, with the hole and without. There the hole's atom is a species of its own, and the others may have softer PAW files.", "The reference was calculated at its measured structure."], "structure": {"cell": {"a": 4.347, "c": 4.287}, "sites": [["Sc", "1a", 0, 0, 0], ["Zn", "1c", 0.5, 0.5, 0], ["In", "2e", 0, 0.5, 0.5]], "relaxed_in": "r²SCAN", "starting_structure": "a calculated one from the Alexandria database"}, "values": {"binding_energy_from_the_fermi_level_eV": 398.58, "binding_energy_shift_eV": 0.28, "initial_state_part_eV": 0.26, "screening_part_eV": 0.02, "counted_from": "the Fermi level", "reference_counted_from": "the Fermi level"}, "ground_state": {"method": "r²SCAN", "program": "our DFT code", "energy_above_hull_meV_per_atom": 0, "magnetic_order": "none"}, "repeats": [{"of": "a core-hole calculation", "report": ["Binding energies of Sc 2p3/2 by our DFT code in r²SCAN, with a hole in the same supercell and on the same scale: Sc 398.56 eV. Their zero is corrected by VASP's finer mesh of k-points, so this doesn't check where that lies. Less VASP's initial-state estimate, they leave a mean screening shift of +0.00 eV. Whether the crystal is treated as a metal is taken from VASP.", "The second screening shift is our DFT code's whole shift less VASP's initial-state estimate, so it includes any difference between the codes' ground-state levels."], "run_times": {"this_calculation": ["Our DFT code, r²SCAN ΔSCF core-level binding energy from a ground state and a core-hole run, 2 runs: 28 s (32 atoms, 36 k-points) and 55 s (36 atoms, 48 k-points) on 16 vCPUs (AMD EPYC)."]}}], "run_times": {"this_property": ["Its runs, timed or not, include those on its reference."]}}